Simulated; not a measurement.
{"material": "amorphous Zr₀.₆Ba₀.₄O₁.₁₆N₀.₂₉ on GaN", "family": "amorphous insulators on GaN and silicon carbide", "design": {"channel": "GaN", "host": "Zr", "guest": "Ba", "share": 0.4, "nitrogen": 0.2}, "what": "one cell of amorphous Zr₀.₆Ba₀.₄O₁.₁₆N₀.₂₉", "formula": "Ba16Zr24N12O46", "method": "Quenched from the melt with the learned potential PET-MAD, which also gave the vibrations, and relaxed with its cell in r²SCAN (our DFT code). The gap with vibrations is from one snapshot, so its difference from the gap at rest is noisy. A gap is at Γ. It passes over one filled level for every 20 anions, and up to as many empty ones that are spread over fewer than ten atoms. The optical permittivity is from r²SCAN in VASP.", "check_against_measurements": {"summary": "Barriers for holes were compared with 18 photoemission values from three groups, mostly of simple oxides on GaN. A change of insulator within one group's values was 0.63 eV off, against 1.03 eV for predicting no change, but among the metal oxides alone it was hardly better than predicting no change. Barriers for electrons failed the same check (1.6 eV off, no better than no change), and oxynitrides, the interface's own dipole and the other properties are unchecked.", "properties": {"barrier for holes": {"bar": "missed, with an error in a change of 0.63 eV, where 0.5 was allowed and predicting no change gives 1.03", "least_change_taken_as_resolved": "0.65 eV"}}, "failed": {"barrier for electrons": "an error in a change of 1.63 eV, against a bar of 0.50 and 1.60 for predicting no change"}}, "known_limit": "Against 12 measured cases on GaN and SiC, ten of this method's conduction edges were within about 0.8 eV, as often high as low. MgO's was about 3 eV too low, and that of an oxide of Al and Ti 1.5 eV too high. So a change in the barrier for electrons between insulators was no better than predicting none.", "caveats": ["By our own rule, a cell is partly crystallised if its cations' strongest Bragg peak is over half a perfect crystal's. Glassy ones have 0.15 to 0.4 of it, and some lie between.", "The hybrid's gaps of these glasses can miss those of real films by about 2 eV either way. Silica's is 9.9 eV against a measured 8.9 (Afanas'ev and Stesmans, 2000), and MgO's barriers on GaN are 2.3 eV for holes and 0.1 for electrons, against a measured 1.2 and 2.8 (Supardan and colleagues, 2019)."], "quench_ps": 13.8, "partly_crystallised": false, "density_g_cm3": 5.101, "optical_permittivity_zz": 4.189, "gap_ev": {"r2scan": 2.735, "hse06": 3.496, "dielectric_dependent_pbe0": 4.142, "dielectric_dependent_pbe0_with_vibrations": 4.041}, "cations": {"Ba": {"anions_around": 6.062, "median_bond_angstrom": 2.739}, "Zr": {"anions_around": 5.375, "median_bond_angstrom": 2.09}}, "largest_force_left_ev_angstrom": 0.048, "structure_from_learned_potential": {"lattice_angstrom": [[12.013, 0.0, 0.0], [0.0, 12.013, 0.0], [0.0, 0.0, 12.013]], "sites_fractional": [["O", 0.6695, 0.1039, 0.5834], ["Ba", 0.3784, 0.1393, 0.1743], ["Ba", 0.5902, 0.9784, 0.748], ["N", 0.3727, 0.3313, 0.8278], ["Ba", 0.7166, 0.1032, 0.0202], ["Zr", 0.8067, 0.0064, 0.5619], ["O", 0.1117, 0.0935, 0.9376], ["O", 0.6979, 0.3036, 0.9505], ["Zr", 0.5259, 0.2984, 0.8942], ["O", 0.0688, 0.386, 0.6751], ["O", 0.1809, 0.0919, 0.646], ["O", 0.3111, 0.6617, 0.1404], ["O", 0.7809, 0.8761, 0.2197], ["N", 0.5355, 0.7707, 0.2267], ["Zr", 0.9601, 0.4369, 0.1223], ["Zr", 0.8947, 0.9588, 0.3182], ["O", 0.3189, 0.9764, 0.9911], ["O", 0.2651, 0.2859, 0.5883], ["O", 0.2587, 0.0233, 0.4155], ["Ba", 0.3426, 0.4763, 0.9983], ["Zr", 0.0447, 0.4277, 0.8425], ["Zr", 0.3222, 0.1249, 0.5319], ["N", 0.2497, 0.2581, 0.3418], ["O", 0.1024, 0.7056, 0.3631], ["O", 0.4675, 0.3029, 0.0515], ["Zr", 0.0248, 0.1293, 0.0865], ["O", 0.087, 0.4417, 0.0131], ["O", 0.6408, 0.8433, 0.46], ["O", 0.704, 0.6304, 0.8999], ["Zr", 0.166, 0.9256, 0.9453], ["N", 0.468, 0.4103, 0.5622], ["Zr", 0.6107, 0.1375, 0.4148], ["O", 0.9934, 0.2234, 0.7909], ["Ba", 0.121, 0.6614, 0.0423], ["N", 0.0541, 0.5265, 0.4826], ["O", 0.2448, 0.5385, 0.6255], ["O", 0.409, 0.023, 0.6251], ["Zr", 0.2423, 0.6595, 0.7537], ["Ba", 0.7683, 0.2626, 0.7151], ["O", 0.0341, 0.9149, 0.8133], ["Zr", 0.3528, 0.4184, 0.6794], ["Zr", 0.1286, 0.3746, 0.3986], ["Ba", 0.7271, 0.6775, 0.1259], ["O", 0.8181, 0.64, 0.4003], ["Zr", 0.1325, 0.1196, 0.3404], ["Zr", 0.9502, 0.4981, 0.613], ["O", 0.5413, 0.7831, 0.8162], ["Ba", 0.8648, 0.2637, 0.3511], ["O", 0.2314, 0.7504, 0.6046], ["O", 0.4843, 0.4725, 0.3217], ["Zr", 0.3929, 0.3651, 0.4186], ["Zr", 0.7675, 0.7464, 0.5369], ["O", 0.2373, 0.7806, 0.8824], ["N", 0.559, 0.0447, 0.2796], ["O", 0.2657, 0.4798, 0.4049], ["N", 0.1014, 0.5835, 0.8188], ["Zr", 0.439, 0.6315, 0.2439], ["Ba", 0.6159, 0.3827, 0.1722], ["O", 0.6308, 0.6592, 0.6199], ["Zr", 0.9533, 0.0632, 0.8324], ["N", 0.0498, 0.2266, 0.4603], ["O", 0.9396, 0.2708, 0.0906], ["Zr", 0.0748, 0.2183, 0.6285], ["O", 0.6094, 0.4447, 0.8106], ["Ba", 0.2234, 0.8515, 0.2653], ["O", 0.8802, 0.8693, 0.4716], ["Zr", 0.5676, 0.6261, 0.7767], ["Ba", 0.087, 0.9058, 0.5745], ["Zr", 0.9736, 0.5988, 0.3418], ["Ba", 0.6501, 0.484, 0.4824], ["Ba", 0.3105, 0.1262, 0.8233], ["Ba", 0.4426, 0.8085, 0.5459], ["O", 0.8382, 0.3963, 0.555], ["O", 0.6552, 0.2855, 0.365], ["N", 0.3965, 0.5878, 0.7925], ["O", 0.3451, 0.6951, 0.3916], ["Ba", 0.4315, 0.7945, 0.9952], ["O", 0.1018, 0.8683, 0.0784], ["N", 0.8842, 0.4633, 0.8122], ["Zr", 0.6282, 0.8929, 0.2984], ["N", 0.783, 0.0576, 0.3956], ["N", 0.0092, 0.4253, 0.283], ["O", 0.7878, 0.0697, 0.8172], ["O", 0.5361, 0.137, 0.8747], ["Ba", 0.894, 0.7331, 0.8139], ["O", 0.9523, 0.6115, 0.169], ["O", 0.9115, 0.042, 0.0018], ["O", 0.8825, 0.6552, 0.6272], ["O", 0.9609, 0.1012, 0.2437], ["Zr", 0.7499, 0.4657, 0.912], ["O", 0.7962, 0.4739, 0.0787], ["O", 0.524, 0.5614, 0.1105], ["Zr", 0.2109, 0.6232, 0.4789], ["O", 0.0593, 0.9576, 0.3652], ["O", 0.4517, 0.1972, 0.4473], ["O", 0.9394, 0.081, 0.6325], ["O", 0.7718, 0.8676, 0.6598], ["O", 0.1688, 0.1011, 0.1751]]}, "structure_after_r2scan": {"lattice_angstrom": [[11.971, 0.058, -0.138], [0.058, 12.091, -0.03], [-0.138, -0.03, 11.9]], "sites_fractional": [["O", 0.6694, 0.1023, 0.5852], ["Ba", 0.3795, 0.1358, 0.1717], ["Ba", 0.5969, 0.9794, 0.7518], ["N", 0.3686, 0.3246, 0.8258], ["Ba", 0.725, 0.115, 0.0256], ["Zr", 0.8073, 0.005, 0.5644], ["O", 0.1128, 0.0912, 0.9383], ["O", 0.6969, 0.3081, 0.9479], ["Zr", 0.5249, 0.2972, 0.8932], ["O", 0.0703, 0.3858, 0.6753], ["O", 0.1846, 0.097, 0.6497], ["O", 0.3122, 0.6649, 0.1393], ["O", 0.7807, 0.8786, 0.219], ["N", 0.5376, 0.7706, 0.2297], ["Zr", 0.9565, 0.4343, 0.1199], ["Zr", 0.8965, 0.9595, 0.3195], ["O", 0.3191, 0.9678, 0.9987], ["O", 0.2632, 0.2915, 0.5808], ["O", 0.2629, 0.0267, 0.4203], ["Ba", 0.3378, 0.4697, 0.0004], ["Zr", 0.0424, 0.4236, 0.8442], ["Zr", 0.3253, 0.129, 0.5372], ["N", 0.2463, 0.2591, 0.3339], ["O", 0.1044, 0.7022, 0.3535], ["O", 0.4683, 0.3041, 0.0509], ["Zr", 0.0251, 0.1303, 0.0867], ["O", 0.0873, 0.4334, 0.0152], ["O", 0.643, 0.8536, 0.4648], ["O", 0.6931, 0.6359, 0.8952], ["Zr", 0.1647, 0.921, 0.9476], ["N", 0.4684, 0.4146, 0.5651], ["Zr", 0.6116, 0.1375, 0.4161], ["O", 0.9944, 0.2277, 0.793], ["Ba", 0.1199, 0.6567, 0.0442], ["N", 0.0543, 0.5293, 0.4797], ["O", 0.2415, 0.5377, 0.623], ["O", 0.4126, 0.0289, 0.6337], ["Zr", 0.2396, 0.656, 0.7531], ["Ba", 0.7705, 0.2653, 0.7164], ["O", 0.035, 0.9155, 0.8113], ["Zr", 0.352, 0.4208, 0.6815], ["Zr", 0.1312, 0.3725, 0.3983], ["Ba", 0.7291, 0.6785, 0.1327], ["O", 0.8149, 0.6423, 0.3939], ["Zr", 0.1334, 0.1174, 0.3403], ["Zr", 0.9549, 0.4997, 0.6099], ["O", 0.5203, 0.7832, 0.7912], ["Ba", 0.8643, 0.2642, 0.3497], ["O", 0.2317, 0.7487, 0.6024], ["O", 0.4863, 0.4749, 0.3246], ["Zr", 0.3958, 0.3668, 0.4189], ["Zr", 0.7687, 0.7477, 0.5354], ["O", 0.2335, 0.7774, 0.8822], ["N", 0.5571, 0.0452, 0.2798], ["O", 0.2668, 0.4791, 0.4004], ["N", 0.1012, 0.5786, 0.8196], ["Zr", 0.4405, 0.633, 0.2453], ["Ba", 0.6158, 0.3853, 0.1736], ["O", 0.6303, 0.66, 0.6132], ["Zr", 0.9574, 0.0654, 0.8307], ["N", 0.0523, 0.2261, 0.4582], ["O", 0.9299, 0.2683, 0.0939], ["Zr", 0.0753, 0.2203, 0.6282], ["O", 0.6036, 0.4458, 0.8057], ["Ba", 0.2265, 0.8529, 0.264], ["O", 0.8821, 0.8691, 0.4724], ["Zr", 0.5616, 0.6262, 0.7687], ["Ba", 0.0914, 0.9081, 0.5784], ["Zr", 0.9723, 0.5995, 0.3378], ["Ba", 0.6518, 0.483, 0.4851], ["Ba", 0.3138, 0.1179, 0.8307], ["Ba", 0.4446, 0.8124, 0.5514], ["O", 0.8433, 0.3949, 0.5544], ["O", 0.653, 0.2847, 0.3665], ["N", 0.3921, 0.5801, 0.7949], ["O", 0.3479, 0.6952, 0.3923], ["Ba", 0.4314, 0.7852, 0.99], ["O", 0.0997, 0.8612, 0.078], ["N", 0.8815, 0.4662, 0.8186], ["Zr", 0.6293, 0.895, 0.2992], ["N", 0.7846, 0.0586, 0.3977], ["N", 0.0054, 0.4258, 0.2826], ["O", 0.7907, 0.0754, 0.8168], ["O", 0.5386, 0.1361, 0.8815], ["Ba", 0.8952, 0.7307, 0.8162], ["O", 0.9496, 0.6097, 0.1633], ["O", 0.9151, 0.0399, 0.0014], ["O", 0.8821, 0.6536, 0.6273], ["O", 0.9613, 0.1, 0.2435], ["Zr", 0.7426, 0.4706, 0.9107], ["O", 0.7906, 0.4758, 0.0781], ["O", 0.523, 0.5618, 0.1114], ["Zr", 0.213, 0.6241, 0.4741], ["O", 0.0624, 0.9571, 0.3688], ["O", 0.4515, 0.1984, 0.4487], ["O", 0.9416, 0.083, 0.6336], ["O", 0.7786, 0.8657, 0.6636], ["O", 0.1699, 0.093, 0.1752]]}, "run_times": ["r²SCAN and HSE06 on the channel's crystal in our DFT code (4 atoms): 11 s on 16 vCPUs (Intel Xeon).", "melt, quench and vibrations of the glass with PET-MAD, 6 runs (98 atoms): 1,295 to 1,901 s each on 4 vCPUs (AMD EPYC).", "r²SCAN relaxation of the glass in our DFT code, 6 runs (98 atoms): 271 to 665 s each on 16 vCPUs (Intel Xeon).", "levels of the glass in our DFT code, once with HSE06 and twice with dielectric-dependent PBE0, 6 runs (98 atoms): 406 to 745 s each on 16 vCPUs (Intel Xeon).", "melt and quench of the insulator on the channel with PET-MAD, 10 runs (279 atoms): 541 to 3,741 s each on 16 vCPUs (AMD EPYC, Intel Xeon).", "r²SCAN relaxation of the stack in our DFT code, 10 runs (369 atoms): 505 to 1,598 s each on 16 vCPUs (Intel Xeon)."]}